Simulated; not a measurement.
{"series": "Capture at the levels of Fe_Ga–v_Ga in wurtzite GaN", "what_changes": "the charge", "about": "These values are gathered from the members' own records, and the series may have further members that aren't given here. A pair of members is compared in the methods that have both. The methods disagree on it if two put it in opposite orders, each by more than any stated margin, and it's otherwise too close to tell if one is within that margin. Signs are counted likewise. A percentage is null where the mean size is within the margin. Agreement between methods doesn't show that they're right.", "quantities": [{"quantity": "the level above the valence band, in eV", "methods_and_checks": ["DFT, in supercells of 120 to 224 sites, with the screened hybrid HSE06, r²SCAN with 1/ε∞ of exact exchange (DD-r²SCAN), the middle-range hybrid HISS and plain r²SCAN. Each has its own band edges and its own curves, along the line between the two charges' minima. A small v is a vacancy. HSE06's levels passed their lab check, missing 55 measured ones, mostly in Si, Ge and GaN, by 0.13 eV on average (10% of the gap), while HISS's and r²SCAN's failed it. HSE06's differences within a host missed by 0.14 eV, nearly their own mean size, its only three in oxides were about 0.4 eV too shallow, and no gate oxide or silicon nitride was checked."], "members": [{"member": "(+1/0)", "note": "Its own record has further notes.", "HSE06": 0.73, "DD-r²SCAN": 1.04, "HISS": 1.26, "r²SCAN": 0.17}, {"member": "(0/-1)", "note": "Its own record has further notes.", "HSE06": 1.44, "DD-r²SCAN": 1.72, "HISS": 1.85, "r²SCAN": 0.97}, {"member": "(-1/-2)", "note": "Its own record has further notes.", "HSE06": 1.81, "DD-r²SCAN": 2.07, "HISS": 2.18, "r²SCAN": 1.53}, {"member": "(-2/-3)", "note": "Its own record has further notes.", "HSE06": 2.21, "HISS": 2.64, "r²SCAN": 1.73}]}, {"quantity": "the mean of the two charges' relaxation energies, in eV", "methods_and_checks": ["DFT, in supercells of 120 to 224 sites, with the screened hybrid HSE06, r²SCAN with 1/ε∞ of exact exchange (DD-r²SCAN), the middle-range hybrid HISS and plain r²SCAN. Each has its own band edges and its own curves, along the line between the two charges' minima. A small v is a vacancy. These missed their lab check: 20 in HSE06, mostly in GaN, were too large by 0.17 eV on average (53% of their mean), as an offset and not a factor, though changes within a host were good to 28%."], "members": [{"member": "(+1/0)", "note": "Its own record has further notes. DD-r²SCAN's and HISS's rest on an extended curve. In HSE06, DD-r²SCAN and HISS Fe_Ga–v_Ga(0) changes its electronic state on the way to the conduction band, probably as its remaining hole hops to the carrier's atom.", "HISS": 0.68, "r²SCAN": 0.3}, {"member": "(0/-1)", "note": "Its own record has further notes.", "HSE06": 0.47, "DD-r²SCAN": 0.51, "HISS": 0.7, "r²SCAN": 0.35}, {"member": "(-1/-2)", "note": "Its own record has further notes. In HSE06, DD-r²SCAN, HISS and r²SCAN Fe_Ga–v_Ga(-2) changes its electronic state on the way to the conduction band, probably as its remaining hole hops to the carrier's atom.", "HSE06": 0.47, "DD-r²SCAN": 0.49, "HISS": 0.57, "r²SCAN": 0.4}, {"member": "(-2/-3)", "note": "Its own record has further notes.", "DD-r²SCAN": 0.64}]}, {"quantity": "the classical barrier to capturing an electron, in eV, where the level is in the gap and the curves give one under 2.5", "methods_and_checks": ["DFT, in supercells of 120 to 224 sites, with the screened hybrid HSE06, r²SCAN with 1/ε∞ of exact exchange (DD-r²SCAN), the middle-range hybrid HISS and plain r²SCAN. Each has its own band edges and its own curves, along the line between the two charges' minima. A small v is a vacancy. These missed their lab check: half of 16 in HSE06 were 0.12 to 2.3 eV where the measured activation energy is under 0.09, so a high one doesn't show that the real capture is slow."], "members": [{"member": "(+1/0)", "note": "Its own record has further notes. HSE06's is 1.6 to over 2.5, by whether the extension is straight or follows the carrier's eigenvalue, whose 1.6 is usually the nearer. In HSE06 Fe_Ga–v_Ga(0) changes its electronic state on the way to the conduction band, probably as its remaining hole hops to the carrier's atom."}, {"member": "(0/-1)", "note": "Its own record has further notes. HSE06's, DD-r²SCAN's, HISS's and r²SCAN's rest on an extended curve."}, {"member": "(-1/-2)", "note": "Its own record has further notes. HSE06's, DD-r²SCAN's and HISS's rest on an extended curve. In HSE06, DD-r²SCAN, HISS and r²SCAN Fe_Ga–v_Ga(-2) changes its electronic state on the way to the conduction band, probably as its remaining hole hops to the carrier's atom.", "r²SCAN": 0.09}, {"member": "(-2/-3)", "note": "Its own record has further notes.", "HSE06": 0.04, "DD-r²SCAN": 0.09, "r²SCAN": 0.01}]}, {"quantity": "the classical barrier to capturing a hole, in eV, where the level is in the gap and the curves give one under 2.5", "methods_and_checks": ["DFT, in supercells of 120 to 224 sites, with the screened hybrid HSE06, r²SCAN with 1/ε∞ of exact exchange (DD-r²SCAN), the middle-range hybrid HISS and plain r²SCAN. Each has its own band edges and its own curves, along the line between the two charges' minima. A small v is a vacancy. These missed their lab check: half of 16 in HSE06 were 0.12 to 2.3 eV where the measured activation energy is under 0.09, so a high one doesn't show that the real capture is slow."], "members": [{"member": "(+1/0)", "note": "Its own record has further notes. HSE06's rests on an extended curve.", "HSE06": 0.02, "DD-r²SCAN": 0.09, "r²SCAN": 0.01}, {"member": "(0/-1)", "note": "Its own record has further notes. HSE06's and HISS's rest on an extended curve."}, {"member": "(-1/-2)", "note": "Its own record has further notes. HSE06's, DD-r²SCAN's, HISS's and r²SCAN's rest on an extended curve."}, {"member": "(-2/-3)", "note": "Its own record has further notes. HSE06's is 1.2 to over 2.5, by where the extension begins. DD-r²SCAN's, HISS's and r²SCAN's rest on an extended curve. In HSE06 the range of the hole's barrier includes an extension from a point at which two orbitals seem to mix, which tends to be too high."}]}]}